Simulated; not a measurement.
{"formula": "Rb3LiZn2F8", "space_group": "P-3m1", "property": "effective masses", "method": {"name": "r²SCAN without spin–orbit coupling or phonons, as the bare bands' conductivity masses, averaged over each edge's carriers at 300 K", "program": "The DFT code and BoltzTraP2 26.3.1", "known_error": "We have no test on bands as narrow as its holes', whose masses depend strongly on the functional, and whose real carriers often hop as small polarons, while in our tests the electrons' masses of 12 semiconductors were 8% off HSE06's."}, "notes": ["A carrier's mass is the harmonic mean over directions.", "The distance to the next band is the least at one k-point, among the states within 0.1 eV of the edge.", "Values are capped at 50 mₑ. A heavier mass is only rough, and the interpolation's noise can make it far too light.", "The remaining notes are on the crystal's structure and ground state.", "The gap of a halide in r²SCAN is typically 25 to 35% too narrow, by our tests."], "structure": {"cell": {"a": 5.837, "c": 7.706}, "sites": [["Rb", "1a", 0, 0, 0], ["Rb", "2d", "1/3", "2/3", 0.359], ["Li", "1b", 0, 0, 0.5], ["Zn", "2d", "1/3", "2/3", 0.7769], ["F", "2d", "1/3", "2/3", 0.0168], ["F", "6i", 0.1631, 0.8369, 0.6686]], "relaxed_in": "r²SCAN", "starting_structure": "a calculated one from the Alexandria database"}, "values": {"electron_mass_mₑ": 0.61, "electron_density_of_states_mass_mₑ": 0.6, "effective_density_of_conduction_states_at_300_K_per_cm3": 1.2e+19, "conduction_bottom_at": "Γ", "distance_to_the_next_conduction_band_eV": 1.96, "hole_mass_mₑ": 9.0, "hole_masses_by_direction_mₑ": {"in the ab plane": 6.1, "along c": "over 50"}, "hole_density_of_states_mass_mₑ": 23, "effective_density_of_valence_states_at_300_K_per_cm3": 2.8e+21, "valence_top_at": "Γ", "distance_to_the_next_valence_band_eV": 0.0}, "ground_state": {"method": "r²SCAN", "program": "dft", "energy_above_hull_meV_per_atom": 83, "magnetic_order": "none"}, "notes_on_the_results": {"notes": ["Holes, whose edge lies at Γ: 6.11 mₑ in the ab plane and 180 along c, with a harmonic mean of 9.01. Their density-of-states mass, with all bands and valleys, is 23.0 mₑ. Two bands meet at the edge, to within 5 meV."]}, "run_times": {"this_property": ["r²SCAN single point with band energies, 2 runs (14 atoms, 48 k-points): 7 s (bands at 1 k-point) and 16 s (bands at 38 k-points) on 4 vCPUs (Intel Xeon).", "r²SCAN single point with band energies, 4 runs (14 atoms, 48 k-points): from 10 s (bands at 133 k-points) to 19 s (bands at 320 k-points) on 16 vCPUs (Intel Xeon), summing to 52 s.", "BoltzTraP2, band interpolation and Boltzmann transport (14 atoms, 7 bands, 341 irreducible k-points): 6 s on 4 vCPUs (AMD EPYC).", "Together these used 16 vCPU-minutes."]}}